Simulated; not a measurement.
{"formula": "CaNiRhP2", "space_group": "I-4m2", "property": "relaxed structure and formation energy", "method": {"name": "r²SCAN", "program": "dft", "known_error": "On magnetic metals in our tests, it missed measured formation enthalpies by 0.08 eV per atom and volumes by 2% on average. Its competing phases and elements may have used any of our builds. Put on one zero, their energies agreed within 0.13 meV per atom in nine of ten, but about one magnetic run in fifty ended in another state."}, "notes": ["A learned potential took the relaxation's first steps, and DFT finished it. No distortion of lower symmetry was looked for, except any that an order of spins or orbitals brings, so the crystal may be unstable against one.", "The hull is built from a list of measured and predicted phases of these elements, in the same method. Most of those were relaxed by a learned potential and then loosely by DFT, which in a few left the potential's cell as it was.", "In our tests the cohesive energies of 22 transition metals missed by 0.4 eV per atom on average, and a compound carries its elements' errors in proportion.", "The states at the Fermi level are averaged over about 0.1 eV.", "Our list of phases has no other structure of this formula, so none was compared."], "caution": "Some of these results are doubtful; see the notes after them.", "values": {"formation_energy_eV_per_atom": -0.955, "energy_above_hull_meV_per_atom": 58, "cohesive_energy_eV_per_atom": 4.74, "band_gap_eV": 0.0, "states_at_fermi_level_per_eV_per_atom": 0.53, "unenhanced_sommerfeld_coefficient_mJ_per_K2_per_mol_of_atoms": 1.25, "density_g_per_cm3": 5.87, "volume_Å3_per_atom": 14.91, "magnetic_order": "antiferromagnetic", "kind_of_order_is_decided_in_this_method": false, "net_moment_μB_per_formula_unit": 0.0, "dimensions_of_bonding": 3, "is_polar": false, "nearest_neighbours_Å": {"P–P": 2.25, "Ni–P": 2.35, "Rh–P": 2.35, "Ca–P": 3.01}, "neighbours": {"Ca": "8 P at 3.01 Å [2 more P at 3.67 Å]", "Ni": "4 P at 2.35 Å and 4 Rh at 2.79 Å [NiP₄ tetrahedron, angles 107 to 114°]", "Rh": "4 P at 2.35 Å and 4 Ni at 2.79 Å [RhP₄ tetrahedron, angles 107 to 114°]", "P": "1 P at 2.25 Å, 2 Ni at 2.35 Å, 2 Rh at 2.35 Å and 4 Ca at 3.01 Å"}, "shortest_distances_of_other_pairs_Å": {"Ca–Ni": 3.1, "Ca–Rh": 3.1, "Ca–Ca": 3.94, "Ni–Ni": 3.94, "Rh–Rh": 3.94}, "lowest_mixture_of_other_formulas": [{"formula": "CaNi2P2", "space_group": "I4/mmm", "share_of_atoms": 0.5, "formation_energy_eV_per_atom": -0.927, "structure_is_from": "the Materials Project"}, {"formula": "CaRh2P2", "space_group": "P3_221", "share_of_atoms": 0.5, "formation_energy_eV_per_atom": -1.1, "structure_is_by_analogy": true}], "energy_above_that_mixture_meV_per_atom": 58}, "structure": {"cell": {"a": 3.942, "c": 9.593}, "sites": [["Ca", "2a", 0, 0, 0], ["Ni", "2c", 0, 0.5, 0.25], ["Rh", "2d", 0, 0.5, 0.75], ["P", "4e", 0, 0, 0.3827]], "relaxed_in": "r²SCAN", "before_relaxation": {"source": "a calculated one from the Open Quantum Materials Database", "space_group": "I-4m2", "cell": {"a": 3.985, "c": 9.557}, "sites": [["Ca", "2a", 0, 0, 0], ["Ni", "2c", 0, 0.5, 0.25], ["Rh", "2d", 0, 0.5, 0.75], ["P", "4e", 0, 0, 0.3817]]}}, "notes_on_the_results": {"notes": ["Through its 8 P, Ca shares faces with 4 Ca, edges with 4 Ca, 4 Ni and 4 Rh, and corners with 8 Ni and 8 Rh. Through its 4 P, Ni shares edges with 4 Ca and 4 Rh, and corners with 8 Ca and 4 Ni (Ni–P–Ni 114°). Through its 4 P, Rh shares edges with 4 Ca and 4 Ni, and corners with 8 Ca and 4 Rh (Rh–P–Rh 114°).", "The formation energy is relative to fcc Ca, ferromagnetic fcc Ni, fcc Rh and black P (measured enthalpies usually start from red P or else from white P, which lies higher).", "The magnetic order is undecided, since the lowest states are too close to rank with confidence. DFT often gives a metal weak moments that the real one lacks, so this one's may not be real."]}, "run_times": {"relaxation_and_ground_state": ["The learned potential PET-OMat, first guess at the structure, which DFT may not use (5 atoms): 10 s on 4 vCPUs (AMD EPYC).", "r²SCAN single point, 10 runs: from 6 s (5 atoms, 512 k-points, light settings) to 37 s (10 atoms, 600 k-points, spin-polarised) on 4 vCPUs (AMD EPYC), summing to 3.1 min.", "r²SCAN single point (10 atoms, 256 k-points, spin-polarised, light settings): 15 s on 16 vCPUs (AMD EPYC).", "r²SCAN relaxation (5 atoms, 512 k-points, spin-polarised, 5 steps): 26 s on 4 vCPUs (AMD EPYC).", "r²SCAN relaxation (10 atoms, 256 k-points, spin-polarised, 5 steps): 16 s on 16 vCPUs (AMD EPYC).", "r²SCAN single point with band energies (10 atoms, 600 k-points, bands at 156 k-points, spin-polarised): 28 s on 16 vCPUs (AMD EPYC).", "Together these used 31 vCPU-minutes."]}}